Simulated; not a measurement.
{"material": "amorphous SiO₂/largely crystalline HfO₂ with an oxide layer of 50% Ba and 50% La, at 3.6×10¹⁴ cations/cm²", "family": "thinner and thicker dipole layers between amorphous silica and largely crystalline hafnia", "design": {"dopant": "La", "codopant": "Ba", "share": 50, "cations": 4}, "added_cations_1e14_per_cm2": {"Ba": 1.81, "La": 1.81}, "method": "Learned potentials made this structure. NEP89 quenched the two films, and PET-MAD relaxed them, and then, with every mass set to 25 u, melted the middle of the stack at 5000 K, held it at 3200 K for 4.5 ps, cooled it to 1400 K in 9 ps and then to 100 K, and relaxed it. r²SCAN at 500 eV (PAW, Γ point, dipole correction) then relaxed it for up to 12 steps, towards 0.12 eV/Å. Atoms tagged 0 stayed where the potentials put them, and those tagged 2 moved as one body. The undoped stacks' and crystalline oxides' values were calculated beforehand in the DFT code, with the same PAW files. A threshold shift is the vacuum step of a blank, which is the same stack with a layer of HfO₂, less this stack's. The blank's layer has as many cations as this one. What HSE06 adds to the blank is taken from a blank with eight. No cell was tested for whether bonds still join the silica to the hafnia.", "check_against_measurements": "At this dose the method failed its check. With La, Al and Y, mean shifts from the blank were 0.165 V off, where predicting no shift gives 0.166, though the three came out in the measured order. From the stack with no layer, which wasn't the check's zero, they were 0.05 V off. The measured values were interpolated or scaled from other doses, and the other elements and quantities are unchecked at this one. No measured shift was compared for Ba. Measured with La alone, in other stacks: −55 mV for each 10¹⁴/cm² (Suarez-Segovia et al., IEEE Electron Device Letters), and −0.35 V from a cap of unknown dose (Sato et al., VLSI Symposium 2008).", "limits": "There is no silicon channel, gate metal or fixed charge, and the layer was put at the interface by hand. The potentials have no explicit long-range electrostatics. PET-MAD's energies favour large dipoles more than r²SCAN's do, so it probably exaggerates differences between layers. The slab's free faces can set its gap. The melt's height is fixed by an assumed volume for each oxide, which the added thickness mostly repeats.", "note": "This is one small glass. Its step scatters from glass to glass by 0.6 to 1.2 V, depending on the layer, so only the mean of many is a prediction. A state's shares are as the DFT code divides it among the atoms, and another division would give other shares.", "zero_of_the_shifts": "The blank only adds HfO₂ to HfO₂, which should shift nothing, yet its vacuum step lies 0.21 ± 0.05 V from that of the stack with no layer, for an unknown cause. So the zero of these shifts is unsure by about that much, and those from the blank were mostly more negative than the measured ones.", "threshold_shift_of_all_cells_V": {"mean": -0.642, "standard_error": 0.069, "cells": 128, "mean_from_the_stack_with_no_layer": -0.429}, "r2SCAN": {"vacuum_step_hafnia_less_silica_eV": -0.207, "slab_gap_eV": 3.209, "highest_filled_state_shares": {"O": 0.96, "Si": 0.0, "Hf": 0.04, "Ba": 0.0, "La": 0.0}, "lowest_empty_state_shares": {"O": 0.5, "Si": 0.03, "Hf": 0.09, "Ba": 0.06, "La": 0.31}, "threshold_shift_V": -0.875, "largest_force_left_eV_per_angstrom": 0.101, "dopants": {"Ba": {"effective_coordination_number": 4.04, "oxygen_bond_angstrom": 2.614, "share_of_its_oxygens_on_Si": 0.78, "share_of_its_oxygens_on_Hf": 0.33}, "La": {"effective_coordination_number": 4.37, "oxygen_bond_angstrom": 2.343, "share_of_its_oxygens_on_Si": 0.7, "share_of_its_oxygens_on_Hf": 0.6}}, "Si_O_Si_bridges": 43, "oxygens_on_one_Si": 10, "O_O_bonds": 0}, "structure_from_the_learned_potentials": {"cell_angstrom": [10.5, 10.5, 28.0], "elements": "O O Si Si Si Si O Si O O O Si O O O O O O O O Si Si Si Si O O O O O O O Si O O O O O O Si O Si O O O Si Si Si Si O O Si Si Si O O O Si O O O O O O Si Si Si O O O O O O Hf O O O Hf O Hf O O Hf Hf O Hf O O O O Hf O Hf Hf O O O O O O O O O O O O O O O O Hf O O Hf Hf O Hf O O O O Hf Hf Hf O Hf Hf Hf Hf O O O O O O Hf O O O O Hf Hf O O Hf Ba O O La Ba O La O O", "tags": "010000111110011101010010010000100010011011011011111011111011000100110000112111222221222122211122112221212111111212222112121212211211222112112121111111111", "positions_angstrom": [[1.488, 1.186, 6.988], [3.678, 1.384, 10.098], [5.208, 3.607, 6.332], [2.001, 6.512, 8.552], [0.108, 1.765, 7.682], [2.524, 10.424, 6.762], [0.452, 2.935, 11.254], [9.094, 1.083, 13.194], [5.714, 4.696, 12.197], [7.701, 1.899, 13.173], [8.651, 3.947, 11.839], [10.142, 4.735, 7.982], [2.964, 9.984, 8.28], [4.672, 9.532, 10.266], [6.384, 10.212, 12.164], [10.484, 1.552, 13.833], [0.076, 7.246, 5.188], [6.264, 6.364, 14.086], [6.92, 10.474, 6.2], [9.071, 8.407, 15.759], [5.449, 0.636, 6.534], [6.545, 5.991, 6.473], [4.244, 4.938, 11.494], [3.738, 6.014, 6.196], [5.057, 3.62, 7.948], [6.783, 4.03, 9.977], [7.717, 6.801, 5.717], [5.443, 2.107, 5.855], [2.614, 6.814, 5.364], [1.752, 9.341, 5.83], [2.059, 7.04, 10.093], [5.653, 4.68, 9.011], [9.348, 0.839, 7.173], [1.266, 7.563, 7.556], [5.513, 0.961, 14.305], [9.539, 5.99, 7.161], [3.376, 6.123, 7.782], [5.498, 2.078, 11.836], [10.034, 4.228, 10.97], [9.103, 8.836, 6.303], [6.273, 1.171, 12.935], [0.073, 1.495, 9.251], [10.342, 3.314, 7.202], [9.408, 0.768, 11.587], [7.192, 4.586, 11.432], [9.23, 7.217, 6.117], [3.887, 2.06, 11.565], [6.899, 7.0, 12.789], [4.577, 5.4, 9.981], [9.446, 4.454, 9.458], [0.273, 1.376, 10.83], [4.172, 0.146, 9.159], [1.73, 6.564, 11.627], [7.698, 6.141, 11.642], [0.452, 5.466, 11.576], [1.237, 7.651, 12.694], [8.009, 8.942, 14.676], [7.96, 9.428, 8.397], [3.247, 1.529, 12.952], [5.899, 7.788, 11.78], [6.523, 4.466, 5.906], [3.907, 4.44, 5.769], [3.986, 0.092, 6.014], [5.109, 9.212, 11.798], [1.427, 7.761, 5.94], [8.323, 10.082, 6.971], [3.966, 9.091, 12.91], [3.198, 5.979, 12.21], [5.176, 6.732, 6.006], [1.083, 5.178, 8.592], [6.45, 5.825, 8.124], [5.37, 0.556, 8.153], [4.0, 2.007, 15.084], [2.071, 5.614, 19.025], [7.584, 4.157, 20.99], [8.129, 7.937, 13.336], [5.778, 9.688, 17.053], [8.775, 2.702, 18.054], [7.584, 7.938, 22.369], [0.589, 6.692, 20.787], [4.084, 4.163, 20.999], [5.834, 5.274, 21.273], [4.082, 7.941, 22.374], [9.413, 5.479, 19.085], [5.834, 0.03, 21.281], [0.584, 4.162, 20.999], [9.334, 1.392, 22.761], [6.464, 8.969, 15.179], [2.333, 1.397, 22.769], [4.084, 2.693, 22.393], [5.834, 1.394, 22.759], [0.498, 6.906, 18.688], [7.484, 6.642, 18.662], [0.543, 5.886, 16.883], [2.334, 9.089, 22.806], [2.334, 3.842, 22.812], [2.653, 0.389, 18.911], [1.048, 8.648, 17.723], [9.33, 3.838, 22.811], [0.587, 9.416, 20.989], [4.076, 1.444, 20.806], [3.706, 3.491, 18.099], [2.332, 6.647, 22.752], [2.381, 3.378, 15.392], [7.582, 1.44, 20.804], [0.832, 3.271, 17.487], [2.307, 0.697, 15.308], [5.929, 5.432, 19.137], [4.322, 0.903, 16.869], [5.585, 4.385, 17.349], [7.666, 0.056, 17.072], [4.072, 6.692, 20.788], [9.539, 9.601, 17.475], [0.586, 7.939, 22.374], [5.836, 9.085, 22.801], [2.334, 0.035, 21.286], [7.584, 9.412, 20.982], [5.248, 3.397, 15.658], [6.073, 2.683, 18.396], [4.082, 9.416, 20.989], [2.312, 10.136, 17.131], [0.584, 2.692, 22.393], [4.269, 1.708, 18.77], [9.335, 6.642, 22.741], [7.628, 1.342, 18.717], [9.334, 5.273, 21.273], [2.334, 5.279, 21.278], [2.319, 4.666, 17.268], [0.344, 0.487, 16.75], [5.837, 3.839, 22.812], [6.326, 8.017, 17.851], [5.768, 0.177, 19.027], [5.832, 6.645, 22.739], [0.586, 1.444, 20.806], [7.584, 2.69, 22.389], [9.171, 7.914, 18.542], [9.211, 0.105, 19.175], [9.333, 9.083, 22.799], [9.817, 3.763, 15.406], [9.484, 4.3, 17.336], [9.335, 0.029, 21.282], [4.023, 5.682, 16.581], [7.582, 6.686, 20.785], [0.7, 2.269, 15.68], [8.473, 8.873, 10.494], [1.394, 0.329, 11.204], [7.559, 5.259, 17.087], [1.856, 10.08, 13.223], [10.043, 6.145, 14.372], [3.852, 8.896, 16.506], [4.425, 7.251, 14.979], [3.399, 3.587, 11.406], [8.7, 10.241, 14.0]]}, "structure_after_r2SCAN": {"cell_angstrom": [10.5, 10.5, 28.0], "elements": "O O Si Si Si Si O Si O O O Si O O O O O O O O Si Si Si Si O O O O O O O Si O O O O O O Si O Si O O O Si Si Si Si O O Si Si Si O O O Si O O O O O O Si Si Si O O O O O O Hf O O O Hf O Hf O O Hf Hf O Hf O O O O Hf O Hf Hf O O O O O O O O O O O O O O O O Hf O O Hf Hf O Hf O O O O Hf Hf Hf O Hf Hf Hf Hf O O O O O O Hf O O O O Hf Hf O O Hf Ba O O La Ba O La O O", "tags": "010000111110011101010010010000100010011011011011111011111011000100110000112111222221222122211122112221212111111212222112121212211211222112112121111111111", "positions_angstrom": [[1.488, 1.186, 6.988], [3.58, 1.361, 10.058], [5.208, 3.607, 6.332], [2.001, 6.512, 8.552], [0.108, 1.765, 7.682], [2.524, 10.424, 6.762], [0.475, 2.939, 11.237], [8.992, 1.101, 13.127], [5.714, 4.573, 12.172], [7.588, 1.898, 13.19], [8.659, 3.91, 11.822], [10.142, 4.735, 7.982], [2.964, 9.984, 8.28], [4.677, 9.532, 10.235], [6.366, 10.163, 12.157], [10.382, 1.54, 13.769], [0.076, 7.246, 5.188], [6.166, 6.321, 13.982], [6.92, 10.474, 6.2], [9.028, 8.418, 15.638], [5.449, 0.636, 6.534], [6.545, 5.991, 6.473], [4.259, 4.898, 11.479], [3.738, 6.014, 6.196], [5.057, 3.62, 7.948], [6.784, 3.978, 9.94], [7.717, 6.801, 5.717], [5.443, 2.107, 5.855], [2.614, 6.814, 5.364], [1.752, 9.341, 5.83], [2.059, 7.035, 10.095], [5.653, 4.68, 9.011], [9.348, 0.839, 7.173], [1.266, 7.563, 7.556], [5.383, 0.906, 14.252], [9.539, 5.99, 7.161], [3.376, 6.123, 7.782], [5.425, 1.983, 11.767], [10.041, 4.222, 10.962], [9.103, 8.836, 6.303], [6.187, 1.125, 12.912], [0.071, 1.52, 9.24], [10.342, 3.314, 7.202], [9.266, 0.896, 11.496], [7.191, 4.518, 11.404], [9.23, 7.217, 6.117], [3.82, 2.045, 11.514], [6.84, 6.949, 12.709], [4.606, 5.421, 9.988], [9.443, 4.469, 9.455], [0.206, 1.388, 10.822], [4.172, 0.146, 9.159], [1.748, 6.541, 11.632], [7.653, 6.084, 11.58], [0.451, 5.472, 11.553], [1.279, 7.612, 12.723], [7.947, 8.919, 14.562], [7.96, 9.428, 8.397], [3.143, 1.548, 12.885], [5.87, 7.748, 11.682], [6.523, 4.466, 5.906], [3.907, 4.44, 5.769], [3.986, 0.092, 6.014], [5.1, 9.175, 11.755], [1.427, 7.761, 5.94], [8.323, 10.082, 6.971], [3.934, 9.054, 12.836], [3.213, 5.941, 12.202], [5.176, 6.732, 6.006], [1.083, 5.178, 8.592], [6.45, 5.825, 8.124], [5.37, 0.556, 8.153], [3.919, 2.028, 15.035], [1.987, 5.622, 18.909], [7.499, 4.171, 20.867], [8.072, 7.874, 13.258], [5.688, 9.69, 16.931], [8.614, 2.615, 17.671], [7.5, 7.952, 22.246], [0.504, 6.705, 20.664], [3.999, 4.177, 20.876], [5.75, 5.288, 21.15], [3.998, 7.955, 22.252], [9.321, 5.459, 18.954], [5.75, 0.043, 21.158], [0.5, 4.176, 20.876], [9.249, 1.406, 22.639], [6.409, 8.952, 15.063], [2.248, 1.411, 22.646], [3.999, 2.707, 22.27], [5.75, 1.408, 22.636], [0.4, 6.896, 18.581], [7.39, 6.652, 18.543], [0.461, 5.893, 16.763], [2.25, 9.103, 22.683], [2.249, 3.855, 22.689], [2.568, 0.382, 18.814], [0.96, 8.642, 17.629], [9.246, 3.851, 22.688], [0.502, 9.43, 20.866], [3.992, 1.458, 20.683], [3.606, 3.477, 17.976], [2.248, 6.661, 22.63], [2.292, 3.38, 15.296], [7.498, 1.453, 20.681], [0.721, 3.278, 17.391], [2.215, 0.709, 15.234], [5.842, 5.449, 19.007], [4.232, 0.908, 16.78], [5.505, 4.379, 17.255], [7.579, 0.034, 16.952], [3.987, 6.706, 20.666], [9.446, 9.606, 17.379], [0.501, 7.953, 22.251], [5.752, 9.099, 22.678], [2.25, 0.049, 21.164], [7.5, 9.426, 20.86], [5.211, 3.387, 15.546], [5.978, 2.706, 18.334], [3.998, 9.43, 20.866], [2.21, 10.128, 17.053], [0.499, 2.706, 22.271], [4.185, 1.715, 18.672], [9.251, 6.656, 22.618], [7.529, 1.336, 18.589], [9.249, 5.287, 21.15], [2.249, 5.293, 21.155], [2.229, 4.675, 17.172], [0.266, 0.48, 16.66], [5.752, 3.853, 22.689], [6.226, 8.023, 17.728], [5.692, 0.178, 18.889], [5.748, 6.659, 22.617], [0.501, 1.458, 20.684], [7.499, 2.704, 22.267], [9.078, 7.916, 18.426], [9.124, 0.137, 19.05], [9.248, 9.096, 22.676], [9.747, 3.783, 15.275], [9.364, 4.285, 17.211], [9.251, 0.043, 21.159], [3.933, 5.662, 16.469], [7.498, 6.7, 20.662], [0.615, 2.278, 15.606], [8.482, 8.923, 10.54], [1.223, 0.241, 11.202], [7.469, 5.286, 16.959], [1.824, 10.056, 13.214], [9.955, 6.114, 14.302], [3.751, 8.91, 16.355], [4.324, 7.24, 14.87], [3.38, 3.581, 11.314], [8.629, 10.188, 13.818]]}, "run_times": ["melt and quench of 2 cells with the learned potential PET-MAD, 64 runs (153 atoms): 1,863 to 4,908 s each on 4 vCPUs (AMD EPYC, Intel Xeon).", "r²SCAN relaxation, 128 runs (153 atoms): 119 to 816 s each on 16 vCPUs (AMD EPYC, Intel Xeon).", "HSE06 single point, 4 runs (153 atoms): 329 to 444 s each on 16 vCPUs (AMD EPYC)."]}